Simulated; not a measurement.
{"formula": "Rb2MgCdCl6", "space_group": "R-3m", "property": "band gap", "method": {"name": "HSE06, without phonons or spin–orbit coupling, but for the values that name the coupling", "program": "dft"}, "notes": ["Coordinates of k are in the reciprocal axes of the conventional cell."], "structure": {"cell": {"a": 7.141, "c": 36.244}, "sites": [["Rb", "6c", 0, 0, 0.1259], ["Rb", "6c", 0, 0, 0.2904], ["Mg", "3a", 0, 0, 0], ["Mg", "3b", 0, 0, 0.5], ["Cd", "6c", 0, 0, 0.413], ["Cl", "18h", 0.1635, 0.8365, 0.4592], ["Cl", "18h", 0.162, 0.838, 0.0397]], "relaxed_in": "r²SCAN+rVV10", "starting_structure": "a calculated one from the Alexandria database"}, "values": {"band_gap_eV": 5.1, "gap_type": "direct", "valence_top_at": "Γ", "conduction_bottom_at": "Γ", "least_direct_gap_eV": 5.1, "band_gap_with_spin_orbit_eV": 5.09}, "ground_state": {"method": "r²SCAN+rVV10", "program": "dft", "energy_above_hull_meV_per_atom": 18, "band_gap_eV": 4.33, "magnetic_order": "none"}, "notes_on_the_results": {"notes": ["The valence bands are as high at the zone-boundary point k = (0.5, 0, 0.5), to within 0.01 eV.", "The gap with spin–orbit coupling is HSE06's, less the 0.01 eV that the coupling takes from the gap in r²SCAN on this structure."], "on_the_method": {"known_error": "In our tests on ten ionic halides to which it gave 4 to 6 eV, HSE06 was 1.1 to 2.6 eV narrower than the measured band gap."}}, "run_times": {"this_property": ["HSE06 single point with band energies (20 atoms, 16 k-points, bands at 3 k-points): 55 s on 16 vCPUs (Intel Xeon).", "r²SCAN single point, 2 runs (20 atoms): 17 s (25 k-points) and 31 s (81 k-points) on 4 vCPUs (Intel Xeon).", "r²SCAN single point with band energies, 2 runs (20 atoms, 25 k-points): 7 s (bands at 20 k-points) and 9 s (bands at 26 k-points) on 16 vCPUs (Intel Xeon).", "r²SCAN+SOC single point with band energies (20 atoms, 25 k-points, with a search for the band edges over many further k-points): 35 s on 16 vCPUs (Intel Xeon).", "Together these used 31 vCPU-minutes.", "Of these, the runs added for a study of the band edges with spin–orbit coupling (methods run: r²SCAN, r²SCAN+SOC) used 17 vCPU-minutes.", "A calculation may also rest on runs that weren't added for it."]}}